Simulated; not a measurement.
{"formula": "NbPd4Au", "space_group": "C2/m", "property": "electric field gradients and quadrupole couplings", "method": {"name": "r²SCAN", "program": "our DFT code", "known_error": "These runs use's own PAW data, which differ from the ground state's."}, "notes": ["The gradients are for atoms at rest. Vzz is the tensor's principal value of largest size. A coupling is the size of eQVzz/h, for the isotope's tabulated quadrupole moment Q (Stone, IAEA, INDC(NDS)-0833, 2021). A site's number counts its element's sites in the structure's order.", "Spin–orbit coupling is left out, which can move the gradients at and beside Au. In our tests it moved some heavy elements' by next to nothing, and Bi's in Bi₂Se₃ by over half."], "caution": "Some of these results are doubtful; see the notes after them.", "structure": {"cell": {"a": 4.863, "b": 8.391, "c": 4.832, "beta": 108.37}, "sites": [["Nb", "2a", 0, 0, 0], ["Pd", "4g", 0, 0.3333, 0], ["Pd", "4h", 0, 0.1636, 0.5], ["Au", "2d", 0, 0.5, 0.5]], "relaxed_in": "r²SCAN", "starting_structure": "a calculated one from the Alexandria database"}, "values": {"sites": {"Nb": {"Vzz_1e21_V_per_m2": 2.7, "asymmetry": 0.3, "isotope": "93Nb", "quadrupole_coupling_size_MHz": 20.9, "highest_NQR_line_MHz": 3.45}, "Pd1": {"Vzz_1e21_V_per_m2": -5.56, "asymmetry": 0.22, "isotope": "105Pd", "quadrupole_coupling_size_MHz": 88.7, "highest_NQR_line_MHz": 26.3}, "Pd2": {"Vzz_1e21_V_per_m2": 6.91, "asymmetry": 0.26, "isotope": "105Pd", "quadrupole_coupling_size_MHz": 110, "highest_NQR_line_MHz": 32.6}, "Au": {"Vzz_1e21_V_per_m2": 16.2, "asymmetry": 0.44, "Vzz_axis": "towards a neighbouring Nb", "isotope": "197Au", "quadrupole_coupling_size_MHz": 214, "highest_NQR_line_MHz": 110}}}, "ground_state": {"method": "r²SCAN", "program": "our DFT code", "energy_above_hull_meV_per_atom": 83, "magnetic_order": "none"}, "notes_on_the_results": {"notes": ["By Löwdin's projections in our DFT code, Au's d orbitals hold 9.62 electrons, and dxy + dx²−y² − (dxz + dyz)/2 − dz² is +0.09, with z along the axis of Vzz. These counts move charge from anions to cations, so they compare only between sites with like neighbours, and to about 0.03 electron. A positive imbalance makes Vzz more positive, but uneven p orbitals, which aren't counted, often outweigh it.", "The gradient at Pd1 and Pd2 is what is left of large parts that cancel. In our repeats of gradients over 0.3 × 10²¹ V/m² that passed our other checks, our DFT code's and VASP's sizes differed by over a quarter at 3 of 36 sites of Pd.", "The gradient at Au is less sure than the known error says. Those of linear gold(I) were 11 to 38% too small, and those of square-planar gold(III) up to 1.9 mm/s off, most of all where the measured one is near zero.", "At Nb, Pd1 and Pd2, a coarser mesh of k-points may change the gradient by up to a quarter, or by 0.04 × 10²¹ V/m² where it is small."]}, "run_times": {"this_property": ["Our DFT code, r²SCAN single point with electric field gradients (6 atoms, 4,500 k-points): 58 s on 16 vCPUs (Intel Xeon).", "Our DFT code, r²SCAN single point with electric field gradients on a coarser k-mesh as a check (6 atoms, 13×13×13 k-mesh): 58 s on 4 vCPUs (Intel Xeon).", "Our DFT code, r²SCAN single point (6 atoms, 10×10×10 k-mesh): 35 s on 4 vCPUs (AMD EPYC).", "Together these used 22 vCPU-minutes."]}}